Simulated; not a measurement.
{"formula": "AgCuIn2Te4", "space_group": "I-4", "property": "Bader charges", "method": {"name": "r²SCAN+rVV10, with Bader's analysis of the density", "program": "our DFT code", "known_error": "In our tests on over 100 crystals, our DFT code's and VASP's mean charges of an element differed by 0.01 e in the median, and by about 0.3 e at most, in perchlorates, where our DFT code's match a calculation with all the electrons."}, "notes": ["A Bader charge is not an oxidation state: in a salt it's usually smaller, and in an alloy it also counts how the atoms share the space.", "Our own script averages the atoms' charges, and gives any maximum of the density on a bond between two like atoms of a non-metal or metalloid to those atoms.", "The values leave out spin–orbit coupling.", "The remaining notes are on the crystal's structure and ground state.", "The ground state's two gaps alone don't show whether spin–orbit coupling has inverted the bands.", "r²SCAN+rVV10 puts Cu's and Ag's filled d levels too high, so such a compound's gap is typically 0.6 to 1.1 eV too narrow, and can close.", "With spin–orbit coupling a gap in r²SCAN+rVV10 is usually too narrow, unless the bands are inverted, so it needn't be nearer the real one than the gap without."], "structure": {"cell": {"a": 6.317, "c": 12.662}, "sites": [["Ag", "2a", 0, 0, 0], ["Cu", "2c", 0, 0.5, 0.25], ["In", "2b", 0, 0, 0.5], ["In", "2d", 0, 0.5, 0.75], ["Te", "8g", 0.2303, 0.2637, 0.1309]], "relaxed_in": "r²SCAN+rVV10", "starting_structure": "a calculated one from the Materials Project"}, "values": {"mean_charges_e": {"Ag": 0.12, "Cu": 0.23, "In": 0.81, "Te": -0.49}, "mean_basin_volumes_Å3": {"Ag": 25.2, "Cu": 17.2, "In": 24.8, "Te": 40.2}}, "ground_state": {"method": "r²SCAN+rVV10", "program": "our DFT code", "energy_above_hull_meV_per_atom": 3, "magnetic_order": "none"}, "run_times": {"this_property": ["Our DFT code, r²SCAN+rVV10 single point with Bader charges (8 atoms, 144 k-points): 42 s on 4 vCPUs (AMD EPYC)."]}}